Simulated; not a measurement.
{"material": "amorphous Sb₃₅Ge₇S₅₀Se₈", "nominal_atomic_percent": {"Ge": 7.0, "S": 50.0, "Sb": 35.0, "Se": 8.0}, "how_its_cells_were_made": "A learned potential (a NEP) cooled 6 melts of about 100 atoms (starting temperature 1200 K) at 0.7 K/ps, under 0.3 GPa, and another, PET-MAD, annealed them. VASP, in r²SCAN+rVV10 without spin, then relaxed each glass's atoms and volume at 0 K. The melts were cooled under a load, which was chosen to bring six trial glasses near their measured densities. So fast a quench leaves more disorder than a real glass has, and the composition may really crystallise or unmix.", "cells": 6, "density": {"method": "The volume that VASP's r²SCAN+rVV10 gave after the learned potential's quench.", "known_error": "It was about 4% under the measured density in 32 chalcogenide glasses and films.", "g_per_cm3": 4.06}, "thermal_conductivity": {"method": "Calculated by the harmonic theory of Allen and Feldman, in r²SCAN+rVV10 without spin, by our plane-wave PAW DFT code. That relaxed each cell's atoms again at its volume, to 0.003 eV/Å, and found its force constants by perturbation theory, at 300 eV and Γ. They were interpolated to 4×4×4 wavevectors, with the long-ranged forces of the Born charges. A mode's diffusivity sums its couplings to the others by the heat flux, and we gave that sum's delta function a Gaussian's standard deviation of 0.45 to 0.48 meV, which is four spacings of the lower half of the modes. The modes have Bose–Einstein statistics, and the structure is frozen at every temperature. Anharmonicity, the long free paths of sound waves, any electrons' heat and a film's interfaces are left out.", "known_error": "It usually reads low, and it failed its check on changes. For about 35 chalcogenide glasses and films at room temperature, it gave a median of about 0.75 of the measured value, and 0.6 to 1.15 for eight in ten. Most bulk selenides read about 0.7, as did Ge₂Sb₂Te₅, the best-measured film, while one laboratory's films and two Te-rich glasses mostly read high. It followed the changes among bulk Ge–Ga–Se glasses, but among like tellurides it did worse than assuming none. Other temperatures are unchecked, and many such glasses soften or crystallise below 600 K.", "numerical_tests": "In tests on about ten chalcogenide cells, another k-point moved the value at 300 K by up to 4%, and the recommended 500 eV by about 1% at most. Leaving out the Born charges' forces lowered it by 2 to 6%. VASP's force constants, with our own sum, gave 7% more in one cell. Twice the atoms moved GeSe₂'s by −1 ± 3%.", "cautions": ["Some of these results are doubtful; see the notes after them."], "at_300_k_w_per_m_k": 0.176, "its_standard_error_over_the_cells": 0.002, "by_cell_at_300_k_w_per_m_k": {"1": 0.186, "2": 0.175, "3": 0.178, "4": 0.167, "5": 0.177, "6": 0.173}, "thermal_diffusivity_at_300_k_mm2_per_s": 0.131, "by_temperature_w_per_m_k": {"100 K": 0.147, "150 K": 0.162, "200 K": 0.169, "250 K": 0.173, "300 K": 0.176, "400 K": 0.178, "500 K": 0.18, "600 K": 0.18}, "notes_on_the_results": {"cautions": ["In cell 3, some interpolated modes away from Γ are imaginary, and are left out."]}}, "minimum_thermal_conductivity": {"method": "Cahill and Pohl's formula, for comparison, with the speeds of sound from Voigt's averages of VASP's r²SCAN+rVV10 elastic constants. For those a learned potential proposed how the ions follow a strain.", "known_error": "It reads high. For about 35 chalcogenides, the value at 300 K was a median 1.3 times the measured one, and 1.1 to 2.1 for eight in ten. Such cells' Young's moduli average about 14% under the measured ones, so the speeds are probably a little low.", "longitudinal_and_transverse_speeds_km_per_s": [2.44, 1.33], "at_300_k_w_per_m_k": 0.3, "at_high_temperature_w_per_m_k": 0.3}, "thermodynamics": {"method": "Our harmonic sums over the same r²SCAN+rVV10 modes of our DFT code, at constant volume.", "known_error": "They weren't checked against measurements. They leave out anharmonicity, expansion, the glass transition and the configurational entropy.", "heat_capacity_j_per_g_k": {"100 K": 0.223, "150 K": 0.275, "200 K": 0.303, "250 K": 0.32, "300 K": 0.33, "400 K": 0.341, "500 K": 0.346, "600 K": 0.349}, "vibrational_entropy_at_300_k_j_per_k_and_mole_of_atoms": 37.6, "zero_point_energy_mev_per_atom": 32.0}, "vibrations": {"method": "Our sums over the same harmonic r²SCAN+rVV10 modes and Allen–Feldman diffusivities of our DFT code, with the cells pooled. A participation ratio is 1 where all atoms share a mode's energy equally.", "known_error": "They weren't checked against measurements. In four cells of various glasses, VASP's wavenumbers agreed within about 5 cm⁻¹ (root mean square). So small a cell describes the lowest band poorly, and overstates a localised mode's participation ratio.", "columns": ["per cent of the modes", "their mean diffusivity in mm²/s", "per cent of the conductivity at 300 K", "their mean participation ratio at Γ", "per cent of the infrared intensity at Γ, by the Born charges of every cell"], "by_wavenumber_per_cm": {"0 to 50": [13.7, 0.343, 38.6, 0.37, 2.2], "50 to 100": [21.4, 0.171, 29.8, 0.38, 6.7], "100 to 150": [17.5, 0.097, 13.6, 0.31, 10.4], "150 to 200": [10.9, 0.055, 4.7, 0.16, 12.0], "200 to 250": [5.4, 0.031, 1.2, 0.06, 12.3], "250 to 300": [11.4, 0.078, 6.3, 0.14, 29.3], "300 to 350": [12.7, 0.057, 4.9, 0.13, 16.2], "350 to 400": [5.6, 0.023, 0.8, 0.07, 8.0], "400 to 450": [1.4, 0.01, 0.1, 0.03, 2.9]}}, "dielectric_response": {"method": "Perturbation theory in r²SCAN+rVV10 by our DFT code, on one shifted k-point, with the ions' part from the harmonic modes at Γ. One soft mode can dominate that part in a cell, so these are medians over every cell.", "known_error": "These weren't checked against measurements, and defect levels in a quenched cell's gap can inflate them. In 99 chalcogenide cells the electronic constant was a median 6% above that of a method in VASP, and the static one 9%. In cells 1 and 5, the program warned that the k-points may be too few for this response.", "electronic_dielectric_constant": 7.83, "static_dielectric_constant": 20.4, "mean_born_charges_e": {"Ge": 2.74, "S": -1.95, "Sb": 2.63, "Se": -1.75}}, "run_times": ["r²SCAN+rVV10 relaxation, perturbation theory with a field and Allen–Feldman sums in our DFT code, 6 runs (98 to 102 atoms): 622 to 805 s each on 16 vCPUs (AMD EPYC)."]}